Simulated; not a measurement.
{"formula": "BaRh2Ga2", "space_group": "Fddd", "property": "electron–phonon coupling and superconductivity", "method": {"name": "An attempt at harmonic phonons and their coupling to the electrons by linear response in r²SCAN, without spin–orbit coupling, and then at the isotropic Eliashberg equations, with an assumed μ* of 0.13, the conventional value (arXiv:cond-mat/9604124), which we take at the phonons' root mean square energy", "program": "dft"}, "notes": ["The DFT code relaxed the crystal again in r²SCAN, where its volume is the same. Linear response gave its harmonic phonons and their coupling to the electrons, on a mesh that stands for a supercell 11 Å wide. The electrons' smearing of 0.4 eV, with which the phonons were calculated, can hide a weak charge-density wave. For the sums over the Fermi surface, the phonons and their coupling were interpolated onto a much denser mesh."], "caution": "Some of these results are doubtful; see the notes after them.", "structure": {"origin_choice": 2, "cell": {"a": 6.045, "b": 10.695, "c": 13.329}, "sites": [["Ba", "8a", 0.125, 0.125, 0.125], ["Rh", "16g", 0.125, 0.125, 0.5051], ["Ga", "16f", 0.125, 0.449, 0.125]], "relaxed_in": "r²SCAN", "starting_structure": "a calculated one, made by putting other elements into a structure from the Materials Project or the Crystallography Open Database and relaxing it with the learned potential PET-OMat"}, "values": {"electron_phonon_coupling_lambda": null, "superconducting_temperature_K": null}, "ground_state": {"method": "r²SCAN", "program": "dft", "energy_above_hull_meV_per_atom": 0, "magnetic_order": "none"}, "notes_on_the_results": {"notes": ["No value is given. It is a semimetal or a poor metal, with a plasma energy of 0.7 eV in r²SCAN, whose few carriers depend too much on the functional and the mesh.", "The run's numbers follow all the same. They may be far off.", "Coupling: λ = 0.03, with 0.03 states per eV per atom at r²SCAN's Fermi level. The density of states is averaged over much less than 0.1 eV, and a mean over that range differs from it. The phonons that couple have a logarithmic mean of 12.1 meV and a root mean square of 15.4 meV, so λ⟨ω²⟩ = 7 meV². That product goes inversely as the mass of the atoms that move, so it weighs light atoms most, and compares the strength of scattering only between crystals of like masses. The highest phonon is 35.1 meV.", "Phonons under 13.1 meV give half of λ. By wavevector, the 7% of the zone that couples most strongly gives half. The three lowest of the 30 branches give 16%. By the atoms that move, Ba gives 0.01, Rh gives 0.01 and Ga gives 0.01.", "Transition: the isotropic Eliashberg equations give none down to 0.1 K with an assumed repulsion of μ* = 0.13, or even 0.10.", "The coupling makes the electrons 1 + λ = 1.03 times as heavy, and with that their heat capacity over the temperature is γ = 0.40 mJ/(mol K²) per formula unit. The bands alone give a plasma energy of E = 0.7 eV and a Fermi speed of v = 0.34 × 10⁶ m/s, in the mean over directions. With no isotropic transition, no gap, penetration depth or coherence length is given.", "With an eighth of the points on the mesh for the Fermi surface, λ comes out 1% lower. The full mesh's density of states is within 3% of the converged one. The phonons' own mesh wasn't refined. The phonons were calculated directly at none of the wavevectors that would double the primitive cell, so an instability there could be missed.", "The remaining notes are on the crystal's structure and ground state.", "The ground state's bands, in r²SCAN, touch or overlap only slightly, and that functional can close a real gap."], "on_the_method": {"known_error": "In our tests on 39 superconductors it gave 0.3 to 5.5 times the measured transition temperature, and typically 1.3 times, on 20 its λ was typically 1.5 times the value inferred from experiment, and a few metals that hardly superconduct, or don't, got transitions of up to 12 K. Those runs had passed the checks that this one failed."}}, "run_times": {"this_property": ["r²SCAN single point, 2 runs (10 atoms): 8 s (45 k-points) and 26 s (6×6×6 k-mesh) on 4 vCPUs (Intel Xeon).", "r²SCAN single point (10 atoms, 8×8×8 k-mesh): 5 s on 16 vCPUs (AMD EPYC).", "r²SCAN relaxation (10 atoms, 96 k-points, 2 steps): 24 s on 4 vCPUs (Intel Xeon).", "r²SCAN DFPT electron–phonon coupling with its ground state, Boltzmann resistivity and Eliashberg equations (10 atoms, 243 k-points, 9-point q-mesh, 4,608-point fine k- and q-mesh): 4.2 h on 60 vCPUs (Intel Xeon).", "Together these used 253 vCPU-hours."]}}